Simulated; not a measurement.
{"formula": "CuAuGa2O4", "space_group": "P-6m2", "property": "point defect", "of": {"defect": "Mg on Ga's site"}, "method": {"name": "HSE06 supercell at one k-point, with the atoms held where r²SCAN left them after a search in PBEsol, and corrected for its size", "program": "VASP 6.6.1, with our DFT code for the band gap and the permittivities, and pydefect 0.10.1 for the correction"}, "notes": ["Charges from +1 to −1 were calculated, in a supercell of 96 atoms whose images lie 10.3 Å apart. There, at one mean-value k-point, away from Γ, VASP relaxed eight defect structures with PBEsol, and then, with r²SCAN, the best at each charge that the defect held. A relaxation stops, often at its first step in the second functional, once it is predicted to gain under 4 meV more in the first or 8 meV in the second, and that gain is counted. One that runs out of steps may have up to 50 meV left. The size correction (after Kumagai and Oba) uses a static permittivity of 8.1 to 12.3 by axis.", "Only the nearest neighbours are listed, so longer bonds may be left out.", "The remaining notes are on the crystal's structure and ground state.", "r²SCAN binds monovalent Cu in oxides too weakly against divalent Cu and the metal, by about 0.1 eV for each Cu atom in our test against measurement. So it makes Cu₂O unstable against CuO and Cu, though the real one is stable.", "r²SCAN puts Cu's and Ag's filled d levels too high, so such a compound's gap is typically 0.8 to 1.5 eV too narrow, and can close."], "caution": "Some of these results are doubtful; see the notes after them.", "values": {"host_band_gap_eV": 1.49, "stable_charges": [0, -1], "transition_levels": [{"charges": "0/-1", "above_valence_band_eV": null, "below_conduction_band_eV": null}]}, "structure": {"cell": {"a": 2.986, "c": 11.879}, "sites": [["Cu", "1a", 0, 0, 0], ["Au", "1d", "1/3", "2/3", 0.5], ["Ga", "2i", "2/3", "1/3", 0.2402], ["O", "2g", 0, 0, 0.1556], ["O", "2h", "1/3", "2/3", 0.3236]], "relaxed_in": "r²SCAN", "starting_structure": "a calculated one from the Open Quantum Materials Database"}, "ground_state": {"method": "r²SCAN", "program": "our DFT code", "energy_above_hull_meV_per_atom": 77, "magnetic_order": "none"}, "notes_on_the_results": {"notes": ["VASP then ran HSE06 on two of the defect's structures and on the perfect cell, with the atoms held. Those are the states that were stable in r²SCAN or might become so, and the hybrid hasn't tested any other charge. The valence-band top is the perfect cell's highest level, moved by r²SCAN's step from its k-point to the true top, and the gap of 1.5 eV is HSE06's by our DFT code. These values leave out spin–orbit coupling, which narrows the ground state's gap by 0.09 eV.", "A carrier is widely spread in the hybrid. In so small a cell its exchange with itself and the size correction then make its level too deep, so that isn't settled. In our tests such acceptors came out 0.15 to 0.35 eV deeper than measured.", "As the Fermi level rises through the gap, the defect's charge goes from 0 to −1. (0/−1) isn't settled, and came out 0.30 eV above the valence-band top and 1.19 eV below the conduction-band bottom. No positive state was found to be stable in the gap.", "Counting from the valence-band top, the study from r²SCAN's energies, in the same gap, has (0/−1) shallow, about 0.058 eV from the valence-band top by a hydrogen-like model.", "At a charge of −1, it has 6 O at 2.06 Å, where Ga had 6 O at 1.99 Å. At a charge of 0, with one unpaired electron and 64% of the atoms' spin on five Au, it has 6 O at 2.05 Å, where Ga had 6 O at 1.99 Å.", "At a charge of 0 a carrier has a wide orbital, which in so small a cell gains up to 0.12 eV too much by exchange with itself, so it may be bound that much less."], "on_the_method": {"known_error": "Only two deep acceptors' levels were checked, which were 0.06 and 0.13 eV deeper than measured."}}, "run_times": {"this_property": ["Our DFT code, r²SCAN single point (8 atoms, 128 k-points): 10 s on 4 vCPUs (Intel Xeon).", "Our DFT code, HSE06 single point with band energies (8 atoms, 243 k-points, bands at 2 k-points): 48 s on 16 vCPUs (Intel Xeon).", "Our DFT code, r²SCAN single point with band energies (8 atoms, 300 k-points, bands at 4 k-points): 9 s on 4 vCPUs (Intel Xeon).", "Our DFT code, r²SCAN DFPT Γ-point phonons, permittivity and Born charges with their ground state (8 atoms, 243 k-points, further k-points of its own for the field's response): 52 s on 16 vCPUs (Intel Xeon).", "pydefect, finite-size charge corrections, 8 runs: 2 to 4 s each on 4 vCPUs (Intel Xeon), summing to 20 s.", "Its runs, timed or not, include those on the perfect crystal, and the semilocal search for the defect's structures."]}}